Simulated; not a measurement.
{"formula": "HfSe2", "space_group": "P-3m1", "property": "large polarons", "method": {"name": "r²SCAN+rVV10, by Fröhlich's model and Feynman's solution of it, from the band masses, the Born charges and the vibrations at Γ, with the response to a field in r²SCAN", "program": "dft", "known_error": "In our tests on six simple semiconductors and halides, the electrons' coupling lay within 20% of the value that follows from measurements in five (listed by Devreese, arXiv:cond-mat/0004497) and was half of it in CuCl (whose measured phonon we took from memory), and holes, edges of d or f bands and compounds of Pb, Bi or Po weren't tested."}, "notes": ["Spin–orbit coupling is left out. Where an edge is made of the levels of Hf or Se, other than s levels, it can change that carrier's mass severalfold, and the other values change with the mass.", "Masses are in electron masses, at the polar phonons' energy from each band edge, and α is the Fröhlich coupling. The model leaves out short-range forces, which can trap a carrier whatever its α.", "The remaining notes are on the crystal's structure and ground state.", "With spin–orbit coupling a gap in r²SCAN+rVV10 is usually too narrow, so it needn't be nearer the real one than the gap without."], "caution": "Some of these results are doubtful; see the notes after them.", "values": {"electron_frohlich_coupling": 1.35, "electron_polaron_binding_meV": 32, "electron_polaron_mass_m_e": 0.69, "hole_frohlich_coupling": null, "hole_polaron_binding_meV": null, "hole_polaron_mass_m_e": null, "mean_longitudinal_polar_phonon_meV": 23}, "structure": {"cell": {"a": 3.752, "c": 6.207}, "sites": [["Hf", "1a", 0, 0, 0], ["Se", "2d", "1/3", "2/3", 0.2511]], "relaxed_in": "r²SCAN+rVV10", "starting_structure": "a calculated one from the Materials Project"}, "ground_state": {"method": "r²SCAN+rVV10", "program": "dft", "energy_above_hull_meV_per_atom": 0, "magnetic_order": "none"}, "notes_on_the_results": {"notes": ["ε∞ is 9.49 and ε₀ is 31.2, and 1/ε∞ − 1/ε₀, as a mean over directions, is 0.0690. The longitudinal polar modes that screen most lie between 19 and 28 meV.", "Electrons, at L: the conductivity mass is 0.49, and α uses ⟨√m⟩² = 0.65. Summed over the polar modes, α is 1.35, and with a mean phonon of 23 meV the length √(ħ/2mω) is 15.9 Å. The polaron is bound by 31.7 meV, and its mass is 0.69. With the band's anisotropy, the coupling adds to the polaron's mass, to first order, as α = 1.83 would in a round band. By direction and band, the masses run from about 0.22 to 2.8 or more, so one mass stands for them only roughly.", "Holes, at Γ: the conductivity mass is 0.41, and α uses ⟨√m⟩² = 0.65, over 3 bands. Summed over the polar modes, α is 1.31, and with a mean phonon of 23 meV the length √(ħ/2mω) is 15.8 Å. The polaron is bound by 31.2 meV, and its mass is 0.52. By direction and band, the masses run from about 0.16 to 14 or more, so one mass stands for them only roughly. The conductivity mass and the polaron's mass are unsure, since they depend on how the band is interpolated and averaged between the calculated directions. The band is no ellipsoid, and by a rough estimate its warping could change the polaron's mass by over a fifth. None of these numbers for the holes counts as a value, since in r²SCAN+rVV10 another valley, or a flat stretch of the band, lies within 0.05 eV of their edge, and the model leaves that out.", "Each band within 0.12 eV of an edge is calculated out to 0.4 Å⁻¹ from it, and interpolated smoothly between the calculated directions. The conductivity mass is from the carriers' mean squared speed in those bands, by Boltzmann's weights. Their kT is set to two fifths of the phonons' energy, so that a parabolic band's current would be carried at that energy.", "For the coupling and the range of masses, a band is taken as a parabola in each direction, which understates α and the polaron's mass where it flattens further out. Where it doesn't reach the phonons' energy, the parabola is fitted where it comes nearest to that, and is rough. In the coupling, a split-off band counts by its Boltzmann factor at 300 K, or is left out if it's over 0.04 eV away and flat in some direction. A polaron's mass is the conductivity mass times the factor that Feynman's whole solution gives for the ellipsoid that best fits its band.", "With so narrow a calculated gap, ε∞ and a light band's mass can be far off, and the polarons' values with them.", "The remaining notes are on the crystal's structure and ground state.", "At its size, the gap in r²SCAN+rVV10 is typically 20 to 40% too narrow, by our tests, and can be under half the real one."]}, "run_times": {"this_property": ["r²SCAN+rVV10 finite-difference Γ-point phonons with their ground state (3 atoms, 243 k-points): 36 s on 4 vCPUs (AMD EPYC).", "r²SCAN DFPT permittivity and Born charges with their ground state (3 atoms, 243 k-points, 864-point k-mesh for the field's response in a reduced basis): 4.0 min on 4 vCPUs (Intel Xeon).", "r²SCAN+rVV10 single point with band energies, 2 runs (3 atoms, 320 k-points): 8 s (bands at 56 k-points) and 9 s (bands at 98 k-points) on 4 vCPUs (Intel Xeon).", "Together these used 19 vCPU-minutes."]}}